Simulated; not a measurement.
{"formula": "US2I2", "space_group": "C2/m", "property": "orbital make-up of the electronic states", "method": {"name": "r²SCAN+rVV10, with Löwdin's projections of the states", "program": "our DFT code", "known_error": "In our tests on 61 crystals, our DFT code and VASP agreed within 0.05 eV on a centre and 1 point on a share nine times in ten, but another choice of orbitals often changes a share by 10 to 60% of itself, and typically moves a centre by 0.1 eV, or by 0.3 for an early metal's d and 0.7 for a metal's p."}, "notes": ["Our DFT code projects the states on free atoms' orbitals, made orthogonal by Löwdin's method, and our own script averages over energy, so counts and shares are approximate.", "A shell's centre is the mean energy of the middle 80% of its filled states, over all its element's atoms, and its marks are the means around their 10% and 90% points. Its count includes its share of the bonds, so a formally empty shell has one too.", "Energies are from the valence-band top, and states are counted down to −12 eV, or −17 for U 6d, S 3p and I 5p. A shell may have gaps between its marks, so its centre is a mean and needn't be a level. Weight in a distant band can pull a mark far out, and the centre too.", "In reality the 5f states of U are much changed by spin–orbit coupling and by correlation, which are left out, so their figures are only a rough guide.", "The shares of the highest filled and the lowest empty state are means over any states that are degenerate with them. Those within 0.3 eV can differ, since a flatter band nearby can outweigh that state.", "The rest of the states lies in shells that aren't named, such as most elements' outer s, or in no orbital, as between the atoms. Most metals' empty p shells aren't projected on, so their neighbours' counts and shares take in part of that weight.", "The d shell of U is wide enough to take in part of the neighbours' states, so its weight in the filled states can be too high.", "These states are calculated without spin–orbit coupling, which would split I 5p.", "The remaining notes are on the crystal's structure and ground state.", "A partly filled 5f shell has several states in r²SCAN, and a calculation can end in one that is up to 0.1 eV per atom above the lowest, with another gap and another ranking of the magnetic orders.", "The ground state's moments on uranium are the spins alone, without the orbital moments that spin–orbit coupling brings. The real moments on uranium, and their order, may be quite different, or they may vanish.", "r²SCAN puts the filled 5f levels of uranium too high and the empty ones too low, so the real gap may be much wider than r²SCAN's, as it was by 1.5 to 2 eV in our tests of three dioxides.", "r²SCAN+rVV10 can choose the wrong magnetic order, or give one to a crystal that really has none."], "caution": "The crystal's structure or ground state is in some doubt; see the notes after the results.", "structure": {"cell": {"a": 7.605, "b": 12.923, "c": 7.604, "beta": 111.11}, "sites": [["U", "4g", 0, 0.1422, 0], ["S", "4i", 0.1219, 0, 0.2895], ["S", "4i", 0.2884, 0, 0.1272], ["I", "8j", 0.2422, 0.1894, 0.7465]], "relaxed_in": "r²SCAN+rVV10", "starting_structure": "a calculated one, made by putting other elements into a structure from the Materials Project or the Crystallography Open Database and relaxing it with the learned potential PET-OMat"}, "values": {"filled_shells": {"U 6d": {"electrons_per_atom": 2.4, "centre_eV": null, "lower_mark_eV": null, "upper_mark_eV": -1.4}, "U 5f": {"electrons_per_atom": 2.9, "centre_eV": -0.52, "lower_mark_eV": -2.3, "upper_mark_eV": 0.0}, "S 3p": {"electrons_per_atom": 4.1, "centre_eV": -3.23, "lower_mark_eV": null, "upper_mark_eV": -0.9}, "I 5p": {"electrons_per_atom": 5.1, "centre_eV": -2.18, "lower_mark_eV": -3.4, "upper_mark_eV": -1.2}}, "shares_within_0.3_eV_of_the_valence_band_top_percent": {"U 5f": 91, "I 5p": 5, "S 3p": 2, "U 6d": 1, "the rest": 1}, "shares_within_0.3_eV_of_the_conduction_band_bottom_percent": {"U 5f": 81, "S 3p": 8, "U 6d": 6, "I 5p": 4, "the rest": 1}, "shares_of_the_highest_filled_state_percent": {"U 5f": 87, "I 5p": 9, "S 3p": 2, "U 6d": 1, "the rest": 1}, "shares_of_the_lowest_empty_state_percent": {"U 5f": 77, "U 6d": 9, "S 3p": 9, "I 5p": 3, "the rest": 1}}, "ground_state": {"method": "r²SCAN+rVV10", "program": "our DFT code", "energy_above_hull_meV_per_atom": 0, "magnetic_order": "antiferromagnetic"}, "notes_on_the_results": {"notes": ["Part of U 6d lies far down, among the s bands, which pull its lower mark down to −12.6 eV, and can pull its centre too, which comes out at −4.28 eV, so neither is given as a value.", "Part of S 3p lies far down, among the s bands, which pull its lower mark down to −5.7 eV, so that isn't given as a value.", "The remaining notes are on the crystal's structure and ground state.", "Against the structure on which the magnetic orders were first compared, the lowest one's relaxation strains the crystal by up to 2.0% and shifts atoms by up to 0.08 Å."]}, "run_times": {"this_property": ["Our DFT code, r²SCAN+rVV10 single point with density of states (20 atoms, 48 k-points, 320-point k-mesh for the density of states, spin-polarised): 3.4 min on 16 vCPUs (Intel Xeon)."]}}